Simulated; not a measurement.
{"formula": "K2SbF5", "space_group": "Cmcm", "property": "infrared spectrum", "method": {"name": "r²SCAN, from the harmonic vibrations at Γ and the Born charges", "program": "dft", "known_error": "In our tests of r²SCAN on 200 measured infrared and Raman lines of 41 crystals, half of the frequencies were within 1.6% and nine in ten within 7%, soft ones worst, but no intensity was compared with a measurement."}, "notes": ["By symmetry, the optical modes are 7Ag + 7B1g + 3B2g + 7B3g, seen in Raman spectra alone; 6B1u + 6B2u + 6B3u, seen in infrared spectra alone; and 3Au, seen in neither.", "Only a few kinds of bond are examined in naming a mode's motion, so it may also stretch others.", "The lines are at their harmonic, transverse frequencies, and a negative one is imaginary. Stability away from Γ wasn't calculated. Intensities are areas, averaged over directions and for a mole of the formula as it's written. A relative one has the largest as 100, and is null where symmetry forbids the line. Brackets give the direction of the field that is absorbed. Only the main shares of the kinetic energy are given.", "The values leave out spin–orbit coupling.", "The remaining notes are on the crystal's structure and ground state.", "The gap of a halide in r²SCAN is typically 25 to 35% too narrow, by our tests."], "caution": "Some of these results are doubtful; see the notes after them.", "structure": {"cell": {"a": 6.225, "b": 13.275, "c": 6.55}, "sites": [["K", "4c", 0, 0.0612, 0.25], ["K", "4c", 0, 0.7441, 0.25], ["Sb", "4c", 0, 0.411, 0.25], ["F", "4c", 0, 0.2635, 0.25], ["F", "16h", 0.238, 0.381, 0.0337]], "relaxed_in": "r²SCAN", "starting_structure": "a measured one from the Crystallography Open Database"}, "values": {"infrared_active_lines": 18, "strongest_line_cm-1": 365, "its_intensity_km_per_mol": 476, "total_intensity_km_per_mol": 1793, "highest_polar_longitudinal_frequency_cm-1": 571, "lines": [{"frequency_cm-1": -27, "symmetry": "B1g", "relative_intensity": null, "raman_active": true, "kinetic_energy": "F 80%, K 20%", "motion": "turns SbF₅ groups"}, {"frequency_cm-1": 39, "symmetry": "B2g", "relative_intensity": null, "raman_active": true, "kinetic_energy": "F 100%", "motion": "turns SbF₅ groups"}, {"frequency_cm-1": 40, "symmetry": "B1u (∥ c)", "relative_intensity": 0, "raman_active": false, "kinetic_energy": "F 80%, K 18%", "motion": "turns SbF₅ groups"}, {"frequency_cm-1": 43, "symmetry": "Au", "relative_intensity": null, "raman_active": false, "kinetic_energy": "F 100%", "motion": "turns SbF₅ groups"}, {"frequency_cm-1": 52, "symmetry": "B3g", "relative_intensity": null, "raman_active": true, "kinetic_energy": "F 47%, Sb 31%, K 21%"}, {"frequency_cm-1": 65, "symmetry": "B3g", "relative_intensity": null, "raman_active": true, "kinetic_energy": "F 49%, K 30%, Sb 20%", "motion": "shifts SbF₅ groups"}, {"frequency_cm-1": 68, "symmetry": "B1g", "relative_intensity": null, "raman_active": true, "kinetic_energy": "Sb 49%, F 32%, K 19%", "motion": "shifts SbF₅ groups"}, {"frequency_cm-1": 84, "symmetry": "B3u (∥ a)", "relative_intensity": 7, "raman_active": false, "kinetic_energy": "K 55%, F 45%"}, {"frequency_cm-1": 89, "symmetry": "B1u (∥ c)", "relative_intensity": 8, "raman_active": false, "kinetic_energy": "K 78%"}, {"frequency_cm-1": 89, "symmetry": "Ag", "relative_intensity": null, "raman_active": true, "kinetic_energy": "Sb 56%, K 24%, F 20%", "motion": "shifts SbF₅ groups"}, {"frequency_cm-1": 97, "symmetry": "Ag", "relative_intensity": null, "raman_active": true, "kinetic_energy": "K 77%"}, {"frequency_cm-1": 106, "symmetry": "B2u (∥ b)", "relative_intensity": 18, "raman_active": false, "kinetic_energy": "K 75%"}, {"frequency_cm-1": 107, "symmetry": "B1g", "relative_intensity": null, "raman_active": true, "kinetic_energy": "K 66%, F 24%"}, {"frequency_cm-1": 108, "symmetry": "B3g", "relative_intensity": null, "raman_active": true, "kinetic_energy": "K 54%, F 44%"}, {"frequency_cm-1": 112, "symmetry": "B3u (∥ a)", "relative_intensity": 0, "raman_active": false, "kinetic_energy": "F 54%, K 31%, Sb 15%", "motion": "turns SbF₅ groups"}, {"frequency_cm-1": 117, "symmetry": "Ag", "relative_intensity": null, "raman_active": true, "kinetic_energy": "K 94%"}, {"frequency_cm-1": 128, "symmetry": "B3g", "relative_intensity": null, "raman_active": true, "kinetic_energy": "F 83%", "motion": "bends SbF₅ groups"}, {"frequency_cm-1": 136, "symmetry": "B1u (∥ c)", "relative_intensity": 5, "raman_active": false, "kinetic_energy": "F 88%", "motion": "bends SbF₅ groups"}, {"frequency_cm-1": 136, "symmetry": "B3u (∥ a)", "relative_intensity": 18, "raman_active": false, "kinetic_energy": "F 69%, K 31%", "motion": "bends SbF₅ groups"}, {"frequency_cm-1": 139, "symmetry": "B2u (∥ b)", "relative_intensity": 2, "raman_active": false, "kinetic_energy": "K 96%"}, {"frequency_cm-1": 143, "symmetry": "B1g", "relative_intensity": null, "raman_active": true, "kinetic_energy": "K 70%, F 30%"}, {"frequency_cm-1": 155, "symmetry": "B1g", "relative_intensity": null, "raman_active": true, "kinetic_energy": "F 68%, K 22%", "motion": "bends SbF₅ groups"}, {"frequency_cm-1": 155, "symmetry": "B1u (∥ c)", "relative_intensity": 12, "raman_active": false, "kinetic_energy": "K 73%, F 24%"}, {"frequency_cm-1": 168, "symmetry": "B3u (∥ a)", "relative_intensity": 8, "raman_active": false, "kinetic_energy": "K 55%, F 39%"}, {"frequency_cm-1": 178, "symmetry": "B3g", "relative_intensity": null, "raman_active": true, "kinetic_energy": "K 87%"}, {"frequency_cm-1": 185, "symmetry": "B2g", "relative_intensity": null, "raman_active": true, "kinetic_energy": "F 100%", "motion": "bends SbF₅ groups"}, {"frequency_cm-1": 200, "symmetry": "Au", "relative_intensity": null, "raman_active": false, "kinetic_energy": "F 100%", "motion": "bends SbF₅ groups"}, {"frequency_cm-1": 205, "symmetry": "Ag", "relative_intensity": null, "raman_active": true, "kinetic_energy": "F 98%", "motion": "bends SbF₅ groups"}, {"frequency_cm-1": 218, "symmetry": "B2u (∥ b)", "relative_intensity": 0, "raman_active": false, "kinetic_energy": "F 92%", "motion": "bends SbF₅ groups"}, {"frequency_cm-1": 243, "symmetry": "B2u (∥ b)", "relative_intensity": 25, "raman_active": false, "kinetic_energy": "F 74%, Sb 26%", "motion": "bends SbF₅ groups"}, {"frequency_cm-1": 280, "symmetry": "B1u (∥ c)", "relative_intensity": 21, "raman_active": false, "kinetic_energy": "F 79%, Sb 20%", "motion": "bends SbF₅ groups"}, {"frequency_cm-1": 281, "symmetry": "Ag", "relative_intensity": null, "raman_active": true, "kinetic_energy": "F 79%, Sb 17%", "motion": "bends SbF₅ groups"}, {"frequency_cm-1": 291, "symmetry": "B3u (∥ a)", "relative_intensity": 24, "raman_active": false, "kinetic_energy": "F 75%, Sb 22%", "motion": "bends SbF₅ groups"}, {"frequency_cm-1": 304, "symmetry": "B3g", "relative_intensity": null, "raman_active": true, "kinetic_energy": "F 88%", "motion": "bends SbF₅ groups"}, {"frequency_cm-1": 307, "symmetry": "B1g", "relative_intensity": null, "raman_active": true, "kinetic_energy": "F 87%", "motion": "bends SbF₅ groups"}, {"frequency_cm-1": 360, "symmetry": "B1g", "relative_intensity": null, "raman_active": true, "kinetic_energy": "F 80%, Sb 19%", "motion": "stretches Sb–F antisymmetrically"}, {"frequency_cm-1": 365, "symmetry": "B1u (∥ c)", "relative_intensity": 100, "raman_active": false, "kinetic_energy": "F 86%", "motion": "stretches Sb–F antisymmetrically"}, {"frequency_cm-1": 374, "symmetry": "B3u (∥ a)", "relative_intensity": 84, "raman_active": false, "kinetic_energy": "F 85%", "motion": "stretches Sb–F antisymmetrically"}, {"frequency_cm-1": 386, "symmetry": "B3g", "relative_intensity": null, "raman_active": true, "kinetic_energy": "F 78%, Sb 21%", "motion": "stretches Sb–F antisymmetrically"}, {"frequency_cm-1": 389, "symmetry": "Au", "relative_intensity": null, "raman_active": false, "kinetic_energy": "F 100%", "motion": "stretches Sb–F antisymmetrically"}, {"frequency_cm-1": 390, "symmetry": "B2g", "relative_intensity": null, "raman_active": true, "kinetic_energy": "F 100%", "motion": "stretches Sb–F antisymmetrically"}, {"frequency_cm-1": 421, "symmetry": "Ag", "relative_intensity": null, "raman_active": true, "kinetic_energy": "F 100%", "motion": "stretches Sb–F"}, {"frequency_cm-1": 452, "symmetry": "B2u (∥ b)", "relative_intensity": 0, "raman_active": false, "kinetic_energy": "F 100%", "motion": "stretches Sb–F"}, {"frequency_cm-1": 536, "symmetry": "B2u (∥ b)", "relative_intensity": 41, "raman_active": false, "kinetic_energy": "F 87%", "motion": "stretches Sb–F"}, {"frequency_cm-1": 552, "symmetry": "Ag", "relative_intensity": null, "raman_active": true, "kinetic_energy": "F 86%", "motion": "stretches Sb–F"}]}, "ground_state": {"method": "r²SCAN", "program": "dft", "energy_above_hull_meV_per_atom": 0, "magnetic_order": "none"}, "notes_on_the_results": {"notes": ["The second strongest line, at 374 cm⁻¹, is 84% as strong as the strongest, so a small error could make them change places.", "The Born charges, as means over directions and each element's atoms, are 1.24 for K, 3.28 for Sb and −1.15 for F. A line's dipole needn't follow from the mean Born charges, since their principal values run from 2.59 to 3.72 for Sb and from −2.06 to −0.69 for F.", "The lowest vibration at Γ, at 27i cm⁻¹, is too near zero to tell whether the crystal would distort."]}, "run_times": {"this_property": ["r²SCAN DFPT Γ-point phonons, permittivity and Born charges with their ground state (16 atoms, 36 k-points, further k-points of its own for the field's response): 29 s on 16 vCPUs (AMD EPYC)."]}}